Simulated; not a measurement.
{"formula": "NaPr(SeO4)2", "space_group": "P-1", "property": "point defect", "of": {"defect": "Na on Pr's site"}, "method": {"name": "r²SCAN supercell at one k-point, searched from several starting structures in PBEsol, relaxed in VASP, given its energies by single points in our DFT code, corrected for its size, and set against HSE06's band edges", "program": "VASP 6.6.1 for the supercells' structures, with our DFT code for their energies, our DFT code for the band edges and the permittivity, and pydefect 0.10.1 for the correction", "known_error": "This sort of defect wasn't checked systematically, but donors' levels deeper than 0.1 eV were 0.4 eV from measured ones on average, and anion vacancies' 0.6 eV, and localised holes were up to 0.8 eV too deep; formation energies were 0.5 eV off for Schottky and Frenkel pairs, nearly all in halides, and a like calculation of neutral oxygen vacancies was 0.8 eV off. All those tests but the oxygen vacancies' had VASP's energies for the supercells, and not our DFT code's. The cells weren't relaxed again in our DFT code, which would usually change the energies only slightly. A capture's relaxation and emission peak are more sensitive to that."}, "notes": ["Charges from +4 to −2 were calculated, in a supercell of 72 atoms whose images lie 9.7 Å apart. There, at one mean-value k-point, away from Γ, VASP relaxed 27 defect structures with PBEsol, and then, with r²SCAN, the best at each charge that the defect held. A relaxation stops, often at its first step in the second functional, once it is predicted to gain under 4 meV more in the first or 8 meV in the second, and that gain is counted. One that runs out of steps may have up to 50 meV left. The size correction (after Kumagai and Oba) uses a static permittivity of 6.9 to 9.5 by axis.", "Aligned by the mean electrostatic potential, HSE06's valence-band top lies 0.84 eV below r²SCAN's, and its conduction-band bottom 0.49 eV above r²SCAN's, whose gap is 4.45 eV with the supercell's settings. The 4f electrons of Pr are held in the core, so any band edge, level or trapping that they would bring is left out. Unless it is said below, a deep level stays put while those edges move, so its depth changes by that edge's shift.", "A real Pr ion may take a hole itself, and turn tetravalent, so a state or level that has holes on other atoms may not be real.", "The remaining notes are on the crystal's structure and ground state.", "Pr is calculated as trivalent, with its 4f electrons held in the core, so their moment and levels are left out. Its PAW file is pslibrary's, regenerated with an added f projector that was set by agreement with VASP.", "Pr's filled 4f level can really lie above the anions' bands, and narrow the gap greatly.", "The gap in r²SCAN is usually too narrow, unless a real 4f level lies inside it."], "caution": "Some of these results are doubtful; see the notes after them.", "values": {"host_band_gap_eV": 5.78, "stable_charges": [0, -1, -2], "further_charges_may_be_stable": true, "transition_levels": [{"charges": "0/-1", "above_valence_band_eV": null, "below_conduction_band_eV": null}, {"charges": "-1/-2", "above_valence_band_eV": 2.27, "below_conduction_band_eV": 3.52, "kind": "hole localised at the defect"}], "formation_energy_with_fermi_level_at_valence_band_top_eV": {"0": null, "-1": 4.28, "-2": 6.54}, "formation_energy_with_fermi_level_in_mid_gap_eV": 0.76, "growth_for_these_energies": {"chemical_potentials_from_elements_at_0_K_eV": {"Na": -3.65, "Pr": -10.04}, "in_equilibrium_with": ["solid Na₂SeO₄ from the Materials Project", "solid Pr₂(SeO₃)₃ from the Materials Project", "solid SeO₂ from the Materials Project"]}, "opposite_growth": {"chemical_potentials_from_elements_at_0_K_eV": {"Na": -3.23, "Pr": -8.76}, "in_equilibrium_with": ["solid Na₂SeO₄ from the Materials Project", "solid Pr₂(SeO₃)₃ from the Materials Project", "solid Pr₂O₂(SeO₄) (structure by analogy)"], "adds_to_formation_energy_eV": 0.85}, "unpaired_electrons_outside_4f_shells": {"-1": 1, "-2": 0}, "capture_of_a_carrier": {"charge_before": -1, "captures": "electron", "zero_phonon_line_eV": 3.52, "relaxation_energy_eV": 1.32, "mean_phonon_energy_meV": 69, "huang_rhys_factor": 19.1, "classical_barrier_to_nonradiative_capture_eV": 0.91, "emission_peak_if_radiative_eV": 2.19, "emission_width_at_300_K_eV": 0.76}}, "structure": {"cell": {"a": 6.611, "b": 7.158, "c": 7.382, "alpha": 80.85, "beta": 82.91, "gamma": 89.58}, "sites": [["Na", "2i", 0.0723, 0.1915, 0.2171], ["Pr", "2i", 0.3566, 0.694, 0.3009], ["Se", "2i", 0.1339, 0.3146, 0.7162], ["Se", "2i", 0.4274, 0.7856, 0.7883], ["O", "2i", 0.0058, 0.8534, 0.3381], ["O", "2i", 0.0327, 0.5161, 0.2613], ["O", "2i", 0.2575, 0.2443, 0.8932], ["O", "2i", 0.2725, 0.7972, 0.9784], ["O", "2i", 0.2859, 0.7865, 0.6201], ["O", "2i", 0.3213, 0.3871, 0.5481], ["O", "2i", 0.4096, 0.0356, 0.2593], ["O", "2i", 0.4358, 0.4052, 0.1812]], "relaxed_in": "r²SCAN", "starting_structure": "a calculated one from the Materials Project"}, "ground_state": {"method": "r²SCAN", "program": "our DFT code", "energy_above_hull_meV_per_atom": 0, "magnetic_order_without_4f_moments": "none"}, "notes_on_the_results": {"notes": ["The formation energies and levels are from single points in our DFT code with r²SCAN, at the same k-point, on the structures that VASP relaxed: the perfect cell's and the defect's at charges of +3, +2, +1, 0, −1 and −2, and also as the trapped hole distorts it. The elements' energies are our DFT code's too, as the chemical potentials are. The structures, the spins, the orbitals that decide which states count, the band masses and the relaxation that follows a capture are VASP's. So are r²SCAN's own gap and band edges above, and the energy by which the perfect crystal traps a carrier, which therefore compares only roughly with the energies here. Our DFT code holds the 4f electrons of Pr in the core too, with an f projector that was set by agreement with VASP.", "The level (0/−1) isn't given: a further hole may well be held like the one before it, but this method can't show how deeply. At the level (−1/−2) the hole is localised on a single O (one with 2 Na and 1 Se neighbours). Its energy is taken from the orbital that it empties, in the distorted cell with that orbital filled, since r²SCAN would spread it out, and moves with the valence-band top from r²SCAN to HSE06. It isn't known whether the defect can turn positive.", "At a charge of −2, it has 8 O at 2.40 to 2.86 Å, where Pr had 9 O at 2.40 to 2.77 Å (of which 1 O is now 3.04 Å away). At a charge of −1 the defect has the localised hole. 76% of its orbital is on one O, with 8% on another O nearby. The first O's bond to Se, of 1.62 Å, lengthens by 0.11 Å, and its 2 bonds to Na, of 2.40 to 2.60 Å, lengthen by between 0.16 and 0.38 Å.", "By these energies the crystal can't form from O₂ at 1000 K and 1 bar (−1.10 eV for O), so the growth that needs the least of that gas is taken, whether or not it is the best. The competing phases have Pr only as trivalent, so a real phase with another valence could raise the defect's least cost.", "At a charge of −1 the defect can capture an electron from the conduction-band bottom, which frees 3.52 eV. The atoms then move, by 4.2 amu^½ Å in mass-weighted distance, and give 1.32 eV to phonons, so the emission peaks at 2.19 eV. Of that relaxation, 0.38 eV is the correction for the cell's size, mostly for the ions' polarisation beyond it. The motion and its forces are only those within the cell. By the forces that set off that motion, the phonons' mean energy is 69 meV, and so the Huang–Rhys factor is 19. That makes the band 0.71 eV wide at half its height in the cold, and 0.76 eV at 300 K. The two states' parabolas cross 0.91 eV up, which is the classical barrier to capture without light. Any error in HSE06's gap passes into these energies. Stiff modes rule the phonons' mean energy, so the Huang–Rhys factor is a lower bound. The electron is taken from its band's edge, though by this method it first traps itself in this crystal, by 1.74 eV, which would lower the zero-phonon line by as much. In our tests in GaN, this method's emission peaks were 0.15 to 0.9 eV too low.", "These further numbers aren't settled. States at a charge of +1 and 0 aren't counted, since this method can't put a further, loosely held hole on the same footing as the trapped first one. If they are counted, then by r²SCAN's own states, at +3, +2, +1, 0, −1 and −2, without the trapped one, the metastable (0/−1) lies 0.47 eV above the valence-band top, and (+1/−1) lies 0.83 eV above the valence-band top.", "By this method a hole also traps itself in the perfect crystal, by 0.90 eV, so no more than the rest of its depth binds it to the defect.", "These numbers aren't settled, and are only for information. With the Fermi level at the valence-band top, the formation energy came out at 4.03 eV or less at a charge of 0. A bound isn't a run's energy, but that of the next charge with a weakly bound carrier added.", "With the Fermi level less than 2.51 eV below the conduction-band bottom its energy is below zero, so it would form until it had pushed the Fermi level back.", "Only the nearest neighbours are listed, so longer bonds may be left out. HSE06 often makes so wide a gap too narrow, by a few tenths of an eV or, in the widest, by over 2 eV, so levels may lie further from one edge or both than is given, and one just inside the true gap may be missed. The edges' error also passes into the formation energies of charged states, and of those with a shallow or localised carrier."]}, "run_times": {"this_property": ["Our DFT code, r²SCAN single point (24 atoms, 36 k-points): 24 s on 4 vCPUs (AMD EPYC).", "Our DFT code, HSE06 single point (24 atoms, 16 k-points): 1.8 min on 16 vCPUs (AMD EPYC).", "Our DFT code, r²SCAN single point with band energies (24 atoms, 60 k-points, bands at 4 k-points): 10 s on 16 vCPUs (AMD EPYC).", "Our DFT code, r²SCAN DFPT Γ-point phonons, permittivity and Born charges with their ground state (24 atoms, 36 k-points, 4×4×4 k-mesh for the field's response in a reduced basis): 30 min on 16 vCPUs (AMD EPYC).", "pydefect, finite-size charge corrections, 44 runs: 2 to 5 s each on 4 vCPUs (AMD EPYC), summing to 2.3 min.", "Our DFT code, r²SCAN single point, 8 runs (72 atoms, 1 k-point): from 15 s (charged cell) to 52 s (spin-polarised, charged cell) on 16 vCPUs (Intel Xeon), summing to 3.6 min.", "Our DFT code, r²SCAN single point with band energies (24 atoms, 60 k-points, bands at 13 k-points): 17 s on 16 vCPUs (Intel Xeon).", "Its runs, timed or not, include those on the perfect crystal, and any on an element, but not those behind its hull of competing phases."]}}